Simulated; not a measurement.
{"formula": "Mn3Pd12Sb", "space_group": "P4/mmm", "property": "plasma frequency and Fermi velocity", "method": {"name": "r²SCAN", "program": "The DFT code and BoltzTraP2 26.3.1", "known_error": "In our tests on 28 metals, its plasma frequencies missed the measured ones by 13% in the median and were mostly too high, most of all in the magnets Fe and FeSn, at 1.7 and 2.6 times the measured."}, "notes": ["BoltzTraP2 interpolated the bands from 1377 irreducible k-points. The sums over the Fermi surface are at 300 K, without spin–orbit coupling. The plasma frequency is Drude's, unscreened. All electrons are taken to have one mean free path λ, which isn't calculated. Correlations that make electrons heavier are left out.", "These are the figures of the magnetic order that is given, and can change much with that order.", "The remaining notes are on the crystal's structure and ground state.", "r²SCAN can give a metal moments that are too large, or that the real one lacks, and can choose the wrong order."], "caution": "The crystal's structure or ground state is in some doubt; see the notes after the results.", "values": {"plasma_frequency_eV": 3.44, "rms_fermi_velocity_1e5_m_per_s": 3.36, "resistivity_times_mean_free_path_1e-16_ohm_m2": 17.1, "lowest_plasma_frequency_eV": 2.84, "highest_plasma_frequency_eV": 3.7, "resistivity_times_mean_free_path_along_best_axis_1e-16_ohm_m2": 14.9, "resistivity_times_mean_free_path_along_worst_axis_1e-16_ohm_m2": 23.9, "spin_polarisation_of_current_percent": 4}, "structure": {"cell": {"a": 3.945, "c": 15.621}, "sites": [["Mn", "1a", 0, 0, 0], ["Mn", "2g", 0, 0, 0.2449], ["Pd", "1c", 0.5, 0.5, 0], ["Pd", "1d", 0.5, 0.5, 0.5], ["Pd", "2h", 0.5, 0.5, 0.2466], ["Pd", "4i", 0, 0.5, 0.1227], ["Pd", "4i", 0, 0.5, 0.3703], ["Sb", "1b", 0, 0, 0.5]], "relaxed_in": "r²SCAN", "starting_structure": "a calculated one from the Alexandria database"}, "ground_state": {"method": "r²SCAN", "program": "dft", "energy_above_hull_meV_per_atom": 9, "magnetic_order": "ferromagnetic", "kind_of_order_is_decided_in_this_method": false}, "notes_on_the_results": {"notes": ["The plasma frequency is 3.70 eV in the ab plane and 2.84 along c, with a root mean square of 3.44.", "The resistivity times λ is 14.9 × 10⁻¹⁶ Ω m² in the ab plane and 23.9 along c, with a harmonic mean of 17.1.", "The mean plasma frequency is 2.47 eV for the majority spin and 2.39 eV for the minority spin, which add in squares. In these sums the two spins have 0.19 and 0.42 states per eV and atom, with root-mean-square velocities of 4.30 and 2.82 × 10⁵ m/s. With one relaxation time, the current's spin polarisation is 4%, in favour of the majority spin.", "The remaining notes are on the crystal's structure and ground state.", "The magnetic order is undecided, since the lowest states are too close to rank with confidence."]}, "run_times": {"this_property": ["r²SCAN single point with band energies, 20 runs (16 atoms, 1,152 k-points, spin-polarised): from 47 s to 6.4 min (both of those: bands at 182 k-points) on 16 vCPUs, summing to 32 min.", "BoltzTraP2, band interpolation and Boltzmann transport, 5 runs (16 atoms): from 9 s (24 bands, 44 irreducible k-points) to 34 s (24 bands, 1,377 irreducible k-points) on 4 vCPUs (AMD EPYC), summing to 88 s.", "Together these used 8.8 vCPU-hours."]}}